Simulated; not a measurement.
{"formula": "Sr3SnO", "space_group": "Pm-3m", "property": "point defect", "of": {"defect": "Sn on O's site"}, "method": {"name": "r²SCAN+rVV10 supercell at one k-point, searched from several starting structures in PBEsol, corrected for its size, and set against HSE06's band edges", "program": "VASP 6.6.1, with our DFT code for the band edges and the permittivity, and pydefect 0.10.1 for the correction", "known_error": "This sort of defect wasn't checked systematically, but donors' levels deeper than 0.1 eV were 0.4 eV from measured ones on average, and anion vacancies' 0.6 eV; formation energies were 0.5 eV off for Schottky and Frenkel pairs, nearly all in halides, and a like calculation of neutral oxygen vacancies was 0.8 eV off; those tests had no host whose gap r²SCAN closes."}, "notes": ["O₂ is taken as no richer than at 1000 K and 1 bar, and all else is at 0 K.", "The values leave out spin–orbit coupling."], "caution": "Some of these results are doubtful; see the notes after them.", "structure": {"cell": {"a": 5.121}, "sites": [["Sr", "3c", 0, 0.5, 0.5], ["Sn", "1a", 0, 0, 0], ["O", "1b", 0.5, 0.5, 0.5]], "relaxed_in": "r²SCAN+rVV10", "starting_structure": "a calculated one from the Materials Project"}, "values": {"host_band_gap_eV": 0.16, "stable_charges": [0, -1], "further_charges_may_be_stable": true, "transition_levels": [{"charges": "0/-1", "above_valence_band_eV": null, "below_conduction_band_eV": null}], "formation_energy_with_fermi_level_at_valence_band_top_eV": {"+2": 4.76, "0": null, "-1": 4.46, "-2": 4.82}, "formation_energy_with_fermi_level_in_mid_gap_eV": 4.38, "growth_for_these_energies": {"favours_the_defect": "most", "chemical_potentials_from_elements_at_0_K_eV": {"Sn": -0.97, "O": -5.74}, "in_equilibrium_with": ["solid Sr₂Sn from the Materials Project", "solid SrSn from the Materials Project"]}, "opposite_growth": {"chemical_potentials_from_elements_at_0_K_eV": {"Sn": -2.63, "O": -6.08}, "in_equilibrium_with": ["elemental Sr", "solid SrO from the Materials Project"], "adds_to_formation_energy_eV": 1.32}, "unpaired_electrons": {"-1": 1}}, "ground_state": {"method": "r²SCAN+rVV10", "program": "our DFT code", "energy_above_hull_meV_per_atom": 0, "magnetic_order": "none"}, "notes_on_the_results": {"notes": ["Charges from +4 to −2 were calculated, in a supercell of 50 atoms whose images lie 11.5 Å apart. There, at one mean-value k-point, away from Γ, VASP relaxed 20 defect structures with PBEsol, and then, with r²SCAN+rVV10, the best at each charge that the defect held. A relaxation stops, often at its first step in the second functional, once it is predicted to gain under 4 meV more in the first or 8 meV in the second, and that gain is counted. One that runs out of steps may have up to 50 meV left. The size correction (after Kumagai and Oba) uses a static permittivity of 47, from our DFT code's perturbation theory with r²SCAN. That functional gives this crystal next to no gap, so the permittivity is a rough one, from a coarse k-mesh that avoids the points of high symmetry.", "Aligned by the mean electrostatic potential, HSE06's valence-band top lies 0.12 eV below r²SCAN+rVV10's, and its conduction-band bottom 0.04 eV above r²SCAN+rVV10's, whose gap is 0.00 eV with the supercell's settings. Since its bands meet or nearly do, r²SCAN+rVV10's edges needn't be the same states as HSE06's, so whatever rests on them is rough. Unless it is said below, a deep level stays put while those edges move, so its depth changes by that edge's shift.", "The level (0/−1) isn't given: a further hole may well be held like the one before it, but this method can't show how deeply. It isn't known whether the defect can turn positive.", "At a charge of −1, with one unpaired electron and 73% of the atoms' spin on six Sr and one Sn, it has 1 Sn at 2.69 Å and 4 Sr at 3.07 to 3.16 Å, where O had 6 Sr at 2.56 Å (of which 4 Sr are now 3.40 to 5.81 Å away), and lies 3.7 Å off the site, and one Sn atom has moved 1.3 Å away from the defect's site.", "At a charge of +2 it or the atoms near it can rearrange, but the best such structure that was found misses being stable by 0.30 eV where it comes nearest: it has 2 Sn at 2.92 to 2.95 Å and 6 Sr at 2.94 to 3.55 Å, where O had 6 Sr at 2.56 Å (of which 2 Sr are now 4.87 to 5.03 Å away), and lies 2.6 Å off the site, and 2 Sr atoms have moved 0.9 to 1.1 Å off their sites.", "Not every starting structure settled in the search for a distortion that traps a hole at a charge of −2, so a lower state at a charge of −1 may have been missed.", "These further numbers aren't settled. By r²SCAN+rVV10's own states, at +4, +3, +2, +1, 0, −1 and −2, (0/−1) lies 0.48 eV inside the valence band. A carrier in a wide orbital is counted from its band edge there, and moves with it from r²SCAN to HSE06. The energy of so spread an electron depends on the cell. At its one k-point, the perfect crystal's lowest empty level lies 0.51 eV above the conduction-band bottom.", "These numbers aren't settled, and are only for information. With the Fermi level at the valence-band top, the formation energy came out at 4.46 eV or less at a charge of 0. A bound isn't a run's energy, but that of the next charge with a weakly bound carrier added.", "With the Fermi level at the valence-band top, the formation energy is 6.19 eV at a charge of +4, 5.31 eV at +3 and 4.52 eV at +1. By these runs those charges are never stable, and in a larger cell the defect may not keep them.", "At a charge of −1 it has moved so far that it is really an interstitial beside a vacancy. Only the nearest neighbours are listed, so longer bonds may be left out.", "The remaining notes are on the crystal's structure and ground state.", "The ground state's bands, in r²SCAN+rVV10, touch or overlap only slightly, and that functional can close a real gap."]}, "run_times": {"this_property": ["Our DFT code, r²SCAN single point, 2 runs (5 atoms): 6 s (5×5×5 k-mesh) and 9 s (686 k-points) on 4 vCPUs (AMD EPYC).", "Our DFT code, r²SCAN single point with band energies, 4 runs (5 atoms): from 5 s (128 k-points, bands at 4 k-points) to 22 s (500 k-points, bands at 204 k-points) on 4 vCPUs (AMD EPYC), summing to 47 s.", "Our DFT code, HSE06 single point (5 atoms, 108 k-points): 8 s on 16 vCPUs (AMD EPYC).", "Our DFT code, HSE06 single point with band energies, 3 runs (5 atoms, 108 k-points, bands at 2 k-points): 16 to 23 s each on 16 vCPUs (AMD EPYC), summing to 59 s.", "Our DFT code, r²SCAN DFPT permittivity and Born charges with their ground state (5 atoms, 54 k-points): 31 s on 4 vCPUs (AMD EPYC).", "Our DFT code, r²SCAN DFPT Γ-point phonons with their ground state (5 atoms, 54 k-points): 1.8 min on 4 vCPUs (AMD EPYC).", "pydefect, finite-size charge corrections, 22 runs: 2 to 3 s each on 4 vCPUs, summing to 46 s.", "Its runs, timed or not, include those on the perfect crystal, and any on an element, but not those behind its hull of competing phases."]}}